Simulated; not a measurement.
{"formula": "LaAs2", "space_group": "P2_1/c", "property": "point defect", "of": {"defect": "O on As's site", "site": ["As", "4e", 0.4649, 0.15, 0.6704]}, "method": {"name": "r²SCAN+rVV10 supercell at one k-point, searched from several starting structures in PBEsol, corrected for its size, and set against HSE06's band edges", "program": "VASP 6.6.1, with our DFT code for the band edges and the permittivity, and pydefect 0.10.1 for the correction"}, "notes": ["Charges from +1 to −1 were calculated, in a supercell of 48 atoms whose images lie 11.0 Å apart. There, at one mean-value k-point, away from Γ, VASP relaxed eleven defect structures with PBEsol, and then, with r²SCAN+rVV10, the best at each charge that the defect held. A relaxation stops, often at its first step in the second functional, once it is predicted to gain under 4 meV more in the first or 8 meV in the second, and that gain is counted. One that runs out of steps may have up to 50 meV left. The size correction (after Kumagai and Oba) uses a static permittivity of 19 to 27 by axis. Of two sites it is on the one that is lowest at a charge of +1, by 0.42 eV in PBEsol. Its other charges were started only there, and on another site its levels may differ.", "O₂ is taken as no richer than at 1000 K and 1 bar, and all else is at 0 K.", "Only the nearest neighbours are listed, so longer bonds may be left out."], "caution": "Some of these results are doubtful; see the notes after them.", "structure": {"cell": {"a": 4.24, "b": 6.935, "c": 10.683, "beta": 106.6}, "sites": [["La", "4e", 0.0877, 0.1847, 0.361], ["As", "4e", 0.284, 0.6228, 0.4506], ["As", "4e", 0.4649, 0.15, 0.6704]], "relaxed_in": "r²SCAN+rVV10", "starting_structure": "a calculated one from the Materials Project"}, "values": {"host_band_gap_eV": 0.4, "stable_charges": [0, -1], "transition_levels": [{"charges": "0/-1", "above_valence_band_eV": 0.01, "below_conduction_band_eV": 0.39, "kind": "shallow acceptor"}], "formation_energy_with_fermi_level_at_valence_band_top_eV": {"+1": 2.55, "0": 1.82, "-1": 1.83}, "formation_energy_with_fermi_level_in_mid_gap_eV": 1.63, "growth_for_these_energies": {"favours_the_defect": "most", "chemical_potentials_from_elements_at_0_K_eV": {"O": -3.96, "As": 0.0}, "in_equilibrium_with": ["solid LaAsO from Alexandria"]}}, "ground_state": {"method": "r²SCAN+rVV10", "program": "our DFT code", "energy_above_hull_meV_per_atom": 0, "magnetic_order": "none"}, "notes_on_the_results": {"notes": ["Aligned by the mean electrostatic potential, HSE06's valence-band top lies 0.06 eV below r²SCAN+rVV10's, and its conduction-band bottom 0.06 eV above r²SCAN+rVV10's, whose gap is 0.28 eV with the supercell's settings. Unless it is said below, a deep level stays put while those edges move, so its depth changes by that edge's shift.", "The level (0/−1) is shallow: no deeper state of its hole was found by a search that began in PBEsol, and a hydrogen-like model with a calculated band mass of 0.42 free-electron masses binds it by roughly 0.012 eV. No positive state was found to be stable in the gap (though the crossing (+1/−1) lies only 0.36 eV inside the valence band).", "At a charge of −1, it has 3 La at 2.27 to 2.36 Å, where As had 1 As at 2.46 Å (of which 1 As is now 3.36 Å away), and lies 1.3 Å off the site.", "At a charge of +1 it or the atoms near it can rearrange, but the best such structure that was found misses being stable by 0.73 eV where it comes nearest: it has 1 As at 1.90 Å, where As had 1 As at 2.46 Å, and lies 0.9 Å off the site.", "Much of the conduction-band bottom lies on La, whose 4f levels r²SCAN+rVV10 misplaces, so the defect's levels are less sure than usual.", "The remaining notes are on the crystal's structure and ground state.", "In r²SCAN+rVV10, a gap as narrow as this crystal's is often half the real one, or less."], "on_the_method": {"known_error": "Twenty donors' levels were 0.15 eV from measured ones on average, but the seven deeper than 0.1 eV were 0.4 off and the worst 1.4; formation energies were 0.5 eV off for Schottky and Frenkel pairs, nearly all in halides, and a like calculation of neutral oxygen vacancies was 0.8 eV off."}}, "run_times": {"this_property": ["Our DFT code, r²SCAN single point, 2 runs (12 atoms): 11 s (36 k-points) and 24 s (126 k-points) on 4 vCPUs (AMD EPYC).", "Our DFT code, r²SCAN single point with band energies, 2 runs (12 atoms, 72 k-points): 12 s (bands at 47 k-points) and 20 s (bands at 157 k-points) on 16 vCPUs (AMD EPYC).", "Our DFT code, r²SCAN single point with band energies (12 atoms, 72 k-points, bands at 10 k-points): 15 s on 4 vCPUs (AMD EPYC).", "Our DFT code, HSE06 single point with band energies (12 atoms, 48 k-points, bands at 7 k-points): 5.4 min on 16 vCPUs (Intel Xeon).", "Our DFT code, r²SCAN single point with band energies (12 atoms, 72 k-points, bands at 4 k-points): 26 s on 4 vCPUs (Intel Xeon).", "Our DFT code, r²SCAN DFPT Γ-point phonons, permittivity and Born charges with their ground state (12 atoms, 72 k-points, further k-points of its own for the field's response): 2.4 min on 16 vCPUs (Intel Xeon).", "pydefect, finite-size charge corrections, 10 runs: 2 s each on 4 vCPUs (AMD EPYC), summing to 20 s.", "Its runs, timed or not, include those on the perfect crystal, and any on an element, but not those behind its hull of competing phases."]}}